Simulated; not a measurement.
{"formula": "ZrSeS", "space_group": "P3m1", "property": "Pockels effect", "method": {"name": "r²SCAN perturbation theory for χ⁽²⁾, the Raman tensors and the Born charges, and r²SCAN+rVV10 finite displacements for the vibrations at Γ, in a clamped cell at 0 K and at low optical frequency", "program": "The DFT code, with our own scripts for combining those by Veithen, Gonze and Ghosez's formula", "known_error": "In our tests on three crystals whose gaps in r²SCAN are under 1.5 eV, CdSe's r was 0.9 times the measured one, GaAs's 1.4 times, and CuCl's had the wrong sign."}, "notes": ["r is in Voigt's notation, with x along a and z along c. Symmetry gives the entries that aren't listed, and all change sign in the inverted crystal.", "Each largest value is over all polarisations of the light and directions of the field. The field's sense, which isn't given, is the one that makes r positive, and its parts' signs follow that.", "A field E changes the refractive index n by −n³rE/2."], "caution": "The crystal's structure or ground state is in some doubt; see the notes after the results.", "structure": {"cell": {"a": 3.731, "c": 6.029}, "sites": [["Zr", "1a", 0, 0, 0], ["Se", "1b", "1/3", "2/3", 0.2686], ["S", "1c", "2/3", "1/3", 0.7697]], "relaxed_in": "r²SCAN+rVV10", "starting_structure": "a calculated one from the Materials Project"}, "values": {"largest_r_pm_per_V": 6.3, "largest_n3r_pm_per_V": 183, "largest_n3r_over_the_permittivity_along_the_field_pm_per_V": 6.8, "of_the_largest_r": {"light_polarised": "at θ = 54° from z and φ = −30° from x", "field": "at θ = 84° from z and φ = 150° from x", "electrons_part_pm_per_V": 2.29, "ions_part_pm_per_V": 4.01, "clamped_permittivity_along_the_field": 46.4, "vibrations_that_give_most": [{"frequency_cm-1": 123, "part_pm_per_V": 4.15, "kinetic_energy": "50% on Se and 49% on Zr"}]}, "of_the_largest_n3r": {"light_polarised": "at θ = 70° from z and φ = −30° from x", "field": "at θ = 86° from z and φ = 150° from x", "refractive_index": 3.198, "r_pm_per_V": 5.59, "electrons_part_pm_per_V": 2.42, "ions_part_pm_per_V": 3.16, "vibrations_that_give_most": [{"frequency_cm-1": 123, "part_pm_per_V": 3.59, "kinetic_energy": "50% on Se and 49% on Zr"}, {"frequency_cm-1": 224, "part_pm_per_V": -0.47, "kinetic_energy": "84% on S and 11% on Se"}]}, "of_the_largest_n3r_over_the_permittivity": {"light_polarised": "at θ = 67° from z and φ = −30° from x", "field": "at θ = 19° from z and φ = 150° from x", "refractive_index": 3.138, "r_pm_per_V": 2.28, "electrons_part_pm_per_V": 0.78, "ions_part_pm_per_V": 1.5, "clamped_permittivity_along_the_field": 10.4, "vibrations_that_give_most": [{"frequency_cm-1": 123, "part_pm_per_V": 1.21, "kinetic_energy": "50% on Se and 49% on Zr"}, {"frequency_cm-1": 234, "part_pm_per_V": 0.51, "kinetic_energy": "61% on Se, 26% on Zr and 14% on S"}]}, "r_pm_per_V": {"r51": -4.47, "r22": -3.07, "r33": 1.62, "r13": 0.23}, "electrons_parts_pm_per_V": {"r51": -0.91, "r22": -2.1, "r33": 2.43, "r13": -0.45}, "ions_parts_pm_per_V": {"r51": -3.56, "r22": -0.97, "r33": -0.81, "r13": 0.68}, "refractive_indices_for_light_polarised": {"across c": 3.384, "along c": 2.374}}, "ground_state": {"method": "r²SCAN+rVV10", "program": "dft", "energy_above_hull_meV_per_atom": 0, "magnetic_order": "none"}, "notes_on_the_results": {"notes": ["The electrons' response keeps r²SCAN's own gap, which is about 0.9 eV on its k-mesh, though a mesh can miss the band edges. The cell is clamped, as above its acoustic resonances, so the part that a piezoelectric strain adds is left out.", "The remaining notes are on the crystal's structure and ground state.", "At its size, the gap in r²SCAN+rVV10 is typically 20 to 40% too narrow, by our tests, and can be under half the real one."]}, "run_times": {"this_property": ["r²SCAN DFPT Raman tensors and χ⁽²⁾ with their ground state (3 atoms, 144 k-points, 1,352-point k-mesh for the density and further k-points of its own for the field's response): 1.7 min on 16 vCPUs (AMD EPYC).", "r²SCAN+rVV10 finite-difference Γ-point phonons with their ground state (3 atoms, 243 k-points): 28 s on 4 vCPUs (Intel Xeon 6975P-C).", "r²SCAN DFPT permittivity and Born charges with their ground state (3 atoms, 243 k-points, 1,125-point k-mesh for the density and further k-points of its own for the field's response): 23 s on 4 vCPUs (AMD EPYC 9R05).", "Together these used 31 vCPU-minutes."]}}